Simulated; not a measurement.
{"formula": "HoRh", "space_group": "Pm-3m", "property": "relaxed structure and ground state", "method": {"name": "optB88-vdW", "program": "VASP 6.6.1", "in_general": "The crystal is relaxed with density functional theory in VASP, a plane-wave PAW code, using optB88-vdW, a nonlocal van der Waals functional, with spin. DFT starts from a learned potential's guess (PET-MAD or PET-OMat) where that lies near the starting structure, and from the starting structure too where the guess goes far. A few collinear magnetic orders are tried wherever a moment survives, and the relaxation keeps the starting symmetry unless such an order lowers it. All this is at 0 K, for perfectly ordered crystals, without zero-point energy, spin–orbit coupling or a Hubbard U. VASP gives the energies, forces and stresses, and our own optimiser moves the atoms and the cell, with the stress corrected for the finite cutoff.", "caveats": ["Holding 4f in the core can leave false steps in formation energy against La and Lu, which keep it in the valence. We haven't measured them in optB88-vdW. A frozen 4f shell overstates the lanthanides' contraction. In our r²SCAN tests against measured cells, insulators' volumes were typically 2% too large with Pr or Nd and 1 to 2% too small with Dy to Tm, against 0.5% too large with Y, La or Lu.", "Our PAW files hold the 4f electrons of Ho in the core, as those of a trivalent ion, so its 4f moments and levels are left out unless a method treats that shell by name."]}, "notes": ["Ho is calculated as trivalent, with its 4f electrons held in the core, so their moment and levels are left out.", "Holding 4f in the core can leave false steps in formation energy against La and Lu, which keep it in the valence. We haven't measured them in optB88-vdW. A frozen 4f shell overstates the lanthanides' contraction. In our r²SCAN tests against measured cells, insulators' volumes were typically 2% too large with Pr or Nd and 1 to 2% too small with Dy to Tm, against 0.5% too large with Y, La or Lu."], "values": {"volume_Å3_per_atom": 19.59, "density_g_per_cm3": 11.35, "formation_energy_eV_per_atom": -0.967, "band_gap_eV": 0.0, "magnetic_order_without_4f_moments": "none"}, "structure": {"cell": {"a": 3.396}, "sites": [["Ho", "1a", 0, 0, 0], ["Rh", "1b", 0.5, 0.5, 0.5]], "relaxed_in": "optB88-vdW", "starting_structure": "a measured one from the Crystallography Open Database", "before_relaxation": {"space_group": "Pm-3m", "cell": {"a": 3.377}, "sites": [["Ho", "1a", 0, 0, 0], ["Rh", "1b", 0.5, 0.5, 0.5]]}}, "measured": ["Measured at an unlisted temperature: a = 3.377 Å (Chamard-Bois et al., Solid State Communications 10, 685, 1972; COD 1523385). The relaxed volume is 1.7% larger."], "notes_on_the_results": {"notes": ["Relaxed HoRh: space group Pm-3m, 2 atoms in the primitive cell, 19.59 Å³ per atom, 11.35 g/cm³", "Neighbours: Ho has 8 Rh at 2.94 Å and 6 Ho at 3.40 Å. Rh has 8 Ho at 2.94 Å and 6 Rh at 3.40 Å.", "Formation energy: −0.967 eV per atom, from hcp Ho (space group P6_3/mmc) and fcc Rh (space group Fm-3m).", "Magnetism: no moments. No lower state came from starting with parallel spins. Ho's 4f moment is left out, since its 4f electrons are held in the core.", "Band gap (optB88-vdW): none, so it is a metal. The density of states at the Fermi level, averaged over about 0.1 eV, is 0.48 per eV per atom."]}, "run_times": {"this_calculation": ["VASP, optB88-vdW single point, 3 runs (2 atoms, light settings): from 11 s (11×11×11 k-mesh) to 20 s (108 k-points, spin-polarised) on 16 vCPUs (Intel Xeon), summing to 46 s.", "The learned potential PET-OMat, finite-difference Hessian to precondition DFT's relaxation, 2 runs (2 atoms): 6 to 8 s each on 4 vCPUs (AMD EPYC).", "VASP, optB88-vdW relaxation, 2 runs (2 atoms, 3 steps): 41 s (2,916 k-points) and 70 s (1,372 k-points) on 16 vCPUs.", "VASP, optB88-vdW single point with band energies (2 atoms, 1,024 k-points, bands at 118 k-points): 25 s on 16 vCPUs (Intel Xeon).", "Together these used 49 vCPU-minutes."]}}